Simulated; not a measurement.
{"formula": "HfTi6Sn4", "space_group": "R-3m", "property": "relaxed structure and formation energy", "method": {"name": "r²SCAN", "program": "dft", "known_error": "On alloys and other crystals with few anions or none in our tests, it missed measured formation enthalpies by 0.05 eV per atom and volumes by 1.5% on average. Its competing phases and elements may have used any of our builds. Put on one zero, their energies agreed within 0.13 meV per atom in nine of ten, but about one magnetic run in fifty ended in another state."}, "notes": ["A learned potential took the relaxation's first steps, and DFT finished it. No distortion of lower symmetry was looked for, except any that an order of spins or orbitals brings, so the crystal may be unstable against one.", "The values with spin–orbit coupling rest on a further run, with no atom moved and the spins started along c. All the others leave it out.", "The hull is built from a list of measured and predicted phases of these elements, in the same method. Most of those were relaxed by a learned potential and then loosely by DFT, which in a few left the potential's cell as it was.", "In our tests the cohesive energies of 22 transition metals missed by 0.4 eV per atom on average, and a compound carries its elements' errors in proportion.", "The states at the Fermi level are averaged over about 0.1 eV.", "A label such as Sn1 counts that element's sites, in the structure's order.", "The formation energy is relative to hcp Hf, ω-Ti (lower in r²SCAN than its usual form) and grey Sn.", "Our list of phases has no other structure of this formula, so none was compared.", "r²SCAN puts grey tin, the reference for Sn, about 0.1 eV per atom too far below white tin, the metal (against the real difference in Mehl et al., arXiv:2010.07168). So a metal's formation energy can be about 0.1 eV too high for each Sn atom, as our fit to measured intermetallics also finds, with a wide scatter. That changes its energy above the hull only where elemental Sn is a competing phase.", "r²SCAN can give a metal moments that are too large, or that the real one lacks, and can choose the wrong order."], "caution": "Some of these results are doubtful; see the notes after them.", "values": {"formation_energy_eV_per_atom": -0.395, "energy_above_hull_meV_per_atom": 14, "cohesive_energy_eV_per_atom": 4.71, "band_gap_eV": 0.0, "states_at_fermi_level_per_eV_per_atom": 0.6, "unenhanced_sommerfeld_coefficient_mJ_per_K2_per_mol_of_atoms": 1.41, "density_g_per_cm3": 7.33, "volume_Å3_per_atom": 19.38, "magnetic_order": "antiferromagnetic", "kind_of_order_is_decided_in_this_method": false, "net_moment_μB_per_formula_unit": 0.0, "formation_energy_with_spin_orbit_eV_per_atom": -0.395, "band_gap_with_spin_orbit_eV": 0.0, "states_at_fermi_level_with_spin_orbit_per_eV_per_atom": 0.6, "dimensions_of_bonding": 3, "is_polar": false, "nearest_neighbours_Å": {"Ti–Ti": 2.79, "Hf–Sn": 2.83, "Ti–Sn": 2.85}, "neighbours": {"Hf": "8 Sn (2 at 2.83 and 6 at 3.31 Å, the nearest two 180° apart)", "Ti": "6 Ti (2 at 2.79, 2 at 2.94 and 2 at 3.18 Å) and 5 Sn (1 at 2.85 and 4 at 2.90 Å)", "Sn1": "1 Hf at 2.83 Å and 9 Ti (3 at 2.85 and 6 at 2.90 Å)", "Sn2": "6 Ti at 2.90 Å, 3 Hf at 3.31 Å and 3 Sn at 3.31 Å"}, "shortest_distances_of_other_pairs_Å": {"Hf–Ti": 3.72}, "lowest_mixture_of_other_formulas": [{"formula": "Ti5Sn3", "space_group": "P6_3/mcm", "share_of_atoms": 0.485, "formation_energy_eV_per_atom": -0.388, "structure_is_from": "the Materials Project"}, {"formula": "Ti2Sn", "space_group": "P6_3/mmc", "share_of_atoms": 0.273, "formation_energy_eV_per_atom": -0.382, "structure_is_from": "the Materials Project"}, {"formula": "Hf3Ti2Sn3", "space_group": "P6_3/mcm", "share_of_atoms": 0.242, "formation_energy_eV_per_atom": -0.482, "structure_is_by_analogy": true}], "energy_above_that_mixture_meV_per_atom": 14}, "structure": {"cell": {"a": 5.727, "c": 22.515}, "sites": [["Hf", "3a", 0, 0, 0], ["Ti", "18h", 0.1622, 0.8378, 0.439], ["Sn", "6c", 0, 0, 0.1259], ["Sn", "6c", 0, 0, 0.332]], "relaxed_in": "r²SCAN", "before_relaxation": {"source": "a calculated one from the Open Quantum Materials Database", "space_group": "R-3m", "cell": {"a": 5.688, "c": 22.591}, "sites": [["Hf", "3a", 0, 0, 0], ["Ti", "18h", 0.1614, 0.8386, 0.4395], ["Sn", "6c", 0, 0, 0.1253], ["Sn", "6c", 0, 0, 0.3319]]}}, "notes_on_the_results": {"notes": ["The relaxed crystal is itself among the listed phases, one from OQMD.", "The magnetic order is undecided, since the lowest states are too close to rank with confidence."]}, "run_times": {"relaxation_and_ground_state": ["The learned potential PET-MAD, first guess at the structure, which DFT may not use (11 atoms): 11 s on 4 vCPUs (AMD EPYC).", "r²SCAN single point, 6 runs (11 atoms): from 8 s (245 k-points, light settings) to 31 s (245 k-points, spin-polarised, light settings) on 4 vCPUs (AMD EPYC), summing to 92 s.", "r²SCAN single point, 16 runs (spin-polarised): from 10 s (22 atoms, 121 k-points, light settings) to 1.8 min (22 atoms, 392 k-points) on 16 vCPUs, summing to 9.8 min.", "r²SCAN relaxation, 4 runs (spin-polarised): from 11 s (11 atoms, 196 k-points, 5 steps) to 70 s (22 atoms, 100 k-points, 5 steps) on 16 vCPUs (AMD EPYC), summing to 2.5 min.", "r²SCAN single point with band energies (22 atoms, 392 k-points, bands at 88 k-points, spin-polarised): 53 s on 16 vCPUs (AMD EPYC).", "r²SCAN single point with density of states (22 atoms, 50 k-points, 400-point k-mesh for the density of states, spin-polarised): 24 s on 16 vCPUs (AMD EPYC).", "r²SCAN+SOC single point with density of states (22 atoms, 50 k-points, 400-point k-mesh for the density of states): 69 s on 16 vCPUs (AMD EPYC).", "Together these used 4.1 vCPU-hours."]}}